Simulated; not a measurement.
{"formula": "Ba6Nb2O11", "space_group": "P1", "property": "electronic permittivity and Born charges", "method": {"name": "HSE06 perturbation theory, with the ions held, on the structure from r²SCAN", "program": "dft", "known_error": "In our tests of HSE06 on 19 crystals without moments, the electronic permittivity was typically 2% from the measured one, and at worst 35% too low."}, "notes": ["The indices and the reflectance, at normal incidence, hold well below the gap and above the vibrations, and the polarisability is by Clausius and Mossotti's relation. A single permittivity is a mean over directions, and the single index and the reflectance follow from the mean electronic permittivity. The principal indices are listed lowest first, and the birefringence is their spread.", "Tensors have x along a and y in the plane of a and b, and a Born tensor is that of the atom at its site's listed position, with a row for each direction of the field. An element's sites are numbered in the structure's order.", "The structure's stability wasn't tested in HSE06.", "The remaining notes are on the crystal's structure and ground state.", "In a wide-gap oxide of Ti, V, Nb, Ta, Mo or W, the gap in r²SCAN is typically 0 to 15% below the measured edge of absorption, by our tests."], "values": {"electronic_permittivity": 3.83, "refractive_index": 1.96, "principal_refractive_indices": [1.94, 1.963, 1.965], "birefringence": 0.025, "reflectance_below_the_gap": 0.105, "electronic_polarisability_Å3_per_formula_unit": 38.9, "electronic_permittivity_tensor": [[3.79, 0.04, 0.01], [0.04, 3.83, -0.01], [0.01, -0.01, 3.86]], "born_charges_e": [{"site": "Ba1", "mean": 2.68, "tensor": [[2.89, 0.05, 0.04], [0.01, 2.78, -0.01], [0.13, -0.02, 2.36]]}, {"site": "Ba2", "mean": 3.04, "tensor": [[3.05, 0.13, 0.12], [-0.06, 2.79, 0.18], [0.16, -0.08, 3.28]]}, {"site": "Ba3", "mean": 3.04, "tensor": [[2.84, 0.1, 0.1], [0.23, 3.0, -0.18], [-0.18, -0.1, 3.27]]}, {"site": "Ba4", "mean": 2.68, "tensor": [[2.29, 0.29, -0.23], [0.21, 2.53, 0.11], [-0.24, 0.1, 3.22]]}, {"site": "Ba5", "mean": 2.68, "tensor": [[2.68, 0.02, 0.06], [-0.05, 2.11, -0.28], [0.06, -0.25, 3.25]]}, {"site": "Ba6", "mean": 2.68, "tensor": [[2.27, 0.22, -0.22], [0.29, 2.55, 0.14], [-0.21, 0.12, 3.23]]}, {"site": "Ba7", "mean": 2.68, "tensor": [[2.28, -0.29, 0.28], [-0.21, 2.54, 0.11], [0.28, 0.1, 3.23]]}, {"site": "Ba8", "mean": 3.04, "tensor": [[2.82, -0.1, -0.11], [-0.23, 3.0, -0.18], [0.14, -0.11, 3.28]]}, {"site": "Ba9", "mean": 3.04, "tensor": [[2.88, 0, 0.2], [0.18, 2.98, 0.02], [-0.03, 0.21, 3.27]]}, {"site": "Ba10", "mean": 2.67, "tensor": [[2.9, -0.01, 0.11], [0.02, 2.76, 0], [0.11, 0.12, 2.37]]}, {"site": "Ba11", "mean": 2.67, "tensor": [[2.85, 0.03, -0.02], [-0.04, 2.81, -0.09], [0.07, -0.12, 2.36]]}, {"site": "Ba12", "mean": 2.67, "tensor": [[2.79, -0.04, 0.07], [0.03, 2.85, -0.06], [-0.05, -0.11, 2.37]]}, {"site": "Nb1", "mean": 6.34, "tensor": [[6.45, -0.06, -0.09], [-0.02, 6.43, 0.01], [-0.1, 0.06, 6.13]]}, {"site": "Nb2", "mean": 6.34, "tensor": [[6.43, 0.09, 0.13], [0.05, 6.45, -0.03], [0.05, -0.04, 6.13]]}, {"site": "Nb3", "mean": 5.07, "tensor": [[4.09, 0.02, 0.02], [0.02, 6.38, -0.16], [0.01, -0.48, 4.73]]}, {"site": "Nb4", "mean": 5.05, "tensor": [[5.81, 0.99, 0.12], [0.99, 4.65, 0.04], [0.41, 0.22, 4.69]]}, {"site": "O1", "mean": -2.3, "tensor": [[-1.87, -0.4, -0.97], [-0.5, -1.96, -0.6], [-1.12, -0.54, -3.08]]}, {"site": "O2", "mean": -2.7, "tensor": [[-2.94, -0.84, -0.87], [-0.86, -2.55, -0.62], [-0.75, -0.55, -2.61]]}, {"site": "O3", "mean": -2.65, "tensor": [[-1.9, -0.26, 0.17], [-0.24, -3.43, 0.95], [0.13, 0.88, -2.62]]}, {"site": "O4", "mean": -2.6, "tensor": [[-3.3, -0.8, -0.79], [-0.89, -2.23, -0.13], [-0.85, -0.2, -2.26]]}, {"site": "O5", "mean": -2.64, "tensor": [[-3.21, 0.53, 0.85], [0.48, -2.02, -0.4], [0.78, -0.37, -2.69]]}, {"site": "O6", "mean": -2.68, "tensor": [[-2.84, 0.81, 0.84], [0.83, -2.51, -0.61], [0.74, -0.53, -2.69]]}, {"site": "O7", "mean": -2.7, "tensor": [[-1.95, 0.23, -0.14], [0.21, -3.48, 1.08], [-0.08, 0.95, -2.67]]}, {"site": "O8", "mean": -2.69, "tensor": [[-2.92, 0.8, 0.81], [0.88, -2.47, -0.68], [0.77, -0.61, -2.7]]}, {"site": "O9", "mean": -2.67, "tensor": [[-1.93, 0.31, -0.14], [0.24, -3.4, 1.04], [-0.07, 0.93, -2.69]]}, {"site": "O10", "mean": -2.31, "tensor": [[-3.04, 0.01, 0], [0, -2.02, 0.16], [-0.01, 0.19, -1.87]]}, {"site": "O11", "mean": -2.6, "tensor": [[-3.24, -0.93, -0.53], [-0.83, -2.29, -0.61], [-0.61, -0.63, -2.27]]}, {"site": "O12", "mean": -2.69, "tensor": [[-1.93, -0.26, 0.12], [-0.27, -3.47, 1.11], [0.1, 0.97, -2.68]]}, {"site": "O13", "mean": -2.65, "tensor": [[-3.17, 0.6, 0.9], [0.59, -2.06, -0.37], [0.83, -0.37, -2.72]]}, {"site": "O14", "mean": -2.61, "tensor": [[-1.78, 0.02, 0.23], [-0.09, -3.77, 0.78], [0.24, 0.85, -2.27]]}, {"site": "O15", "mean": -2.69, "tensor": [[-3.29, -0.6, -1.0], [-0.54, -2.08, -0.45], [-0.88, -0.43, -2.71]]}, {"site": "O16", "mean": -2.69, "tensor": [[-2.95, -0.83, -0.82], [-0.89, -2.46, -0.65], [-0.76, -0.59, -2.65]]}, {"site": "O17", "mean": -2.31, "tensor": [[-2.34, 0.2, 1.0], [0.17, -1.51, -0.55], [1.04, -0.7, -3.07]]}, {"site": "O18", "mean": -2.3, "tensor": [[-1.86, 0.4, 0.94], [0.51, -1.97, -0.61], [1.12, -0.55, -3.07]]}, {"site": "O19", "mean": -2.32, "tensor": [[-2.27, 0.46, -0.11], [0.46, -2.82, -0.05], [-0.16, -0.08, -1.87]]}, {"site": "O20", "mean": -2.61, "tensor": [[-1.78, -0.04, -0.24], [0.06, -3.77, 0.77], [-0.24, 0.85, -2.27]]}, {"site": "O21", "mean": -2.31, "tensor": [[-1.58, -0.28, 0.01], [-0.26, -2.29, 1.16], [-0.07, 1.25, -3.07]]}, {"site": "O22", "mean": -2.64, "tensor": [[-3.23, -0.55, -0.84], [-0.49, -2.05, -0.37], [-0.75, -0.37, -2.63]]}]}, "structure": {"cell": {"a": 6.188, "b": 6.196, "c": 20.402, "alpha": 91.09, "beta": 97.44, "gamma": 119.54}, "sites": [["Ba", "1a", 0, 0, 0], ["Ba", "1a", 0.0391, 0.4949, 0.6838], ["Ba", "1a", 0.1097, 0.0774, 0.1837], ["Ba", "1a", 0.1797, 0.0384, 0.3732], ["Ba", "1a", 0.2681, 0.6294, 0.8735], ["Ba", "1a", 0.3885, 0.1807, 0.7159], ["Ba", "1a", 0.4752, 0.7615, 0.2161], ["Ba", "1a", 0.5282, 0.7223, 0.4058], ["Ba", "1a", 0.6174, 0.2939, 0.9053], ["Ba", "1a", 0.659, 0.8078, 0.5894], ["Ba", "1a", 0.7249, 0.3666, 0.0888], ["Ba", "1a", 0.9385, 0.4379, 0.5006], ["Nb", "1a", 0.2952, 0.1173, 0.5447], ["Nb", "1a", 0.3641, 0.6821, 0.0447], ["Nb", "1a", 0.7561, 0.3992, 0.2947], ["Nb", "1a", 0.8281, 0.8347, 0.7946], ["O", "1a", 0.0058, 0.5313, 0.3712], ["O", "1a", 0.0275, 0.4567, 0.9885], ["O", "1a", 0.1259, 0.8378, 0.6024], ["O", "1a", 0.1973, 0.9927, 0.8256], ["O", "1a", 0.1991, 0.7991, 0.1048], ["O", "1a", 0.2346, 0.3456, 0.6014], ["O", "1a", 0.3136, 0.4092, 0.1038], ["O", "1a", 0.3648, 0.8955, 0.4895], ["O", "1a", 0.4165, 0.9578, 0.9868], ["O", "1a", 0.4411, 0.4004, 0.2946], ["O", "1a", 0.4591, 0.6219, 0.7634], ["O", "1a", 0.4641, 0.387, 0.4854], ["O", "1a", 0.5226, 0.5571, 0.985], ["O", "1a", 0.5734, 0.0609, 0.3259], ["O", "1a", 0.6245, 0.2343, 0.6042], ["O", "1a", 0.7032, 0.9018, 0.0988], ["O", "1a", 0.7678, 0.9583, 0.8715], ["O", "1a", 0.8066, 0.2653, 0.2181], ["O", "1a", 0.8288, 0.5202, 0.7948], ["O", "1a", 0.8851, 0.738, 0.2636], ["O", "1a", 0.8872, 0.01, 0.7181], ["O", "1a", 0.9589, -0.0014, 0.4858]], "relaxed_in": "r²SCAN", "starting_structure": "a guess, made by putting other elements into another crystal's structure, and relaxing or resizing it with learned potentials"}, "ground_state": {"method": "r²SCAN", "program": "dft", "energy_above_hull_meV_per_atom": 0, "magnetic_order": "none"}, "run_times": {"this_property": ["HSE06 single point (38 atoms, 9 k-points): 61 s on 16 vCPUs (Intel Xeon).", "HSE06 DFPT permittivity and Born charges with their ground state (38 atoms, 9 k-points, further k-points of its own for the field's response): 4.3 min on 32 vCPUs (Intel Xeon).", "Together these used 2.6 vCPU-hours."]}}